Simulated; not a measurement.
{"formula": "MgIr4B4", "space_group": "P4_2/nmc", "property": "orbital make-up of the electronic states", "method": {"name": "r²SCAN, with Löwdin's projections of the states", "program": "our DFT code", "known_error": "In our tests on 61 crystals, our DFT code and VASP agreed within 0.05 eV on a centre and 1 point on a share nine times in ten, but another choice of orbitals often changes a share by 10 to 60% of itself, and typically moves a centre by 0.1 eV, or by 0.3 for an early metal's d and 0.7 for a metal's p."}, "notes": ["Our DFT code projects the states on free atoms' orbitals, made orthogonal by Löwdin's method, and our own script averages over energy, so counts and shares are approximate.", "A shell's centre is the mean energy of the middle 80% of its filled states, over all its element's atoms, and its marks are the means around their 10% and 90% points. Its count includes its share of the bonds, so a formally empty shell has one too.", "Energies are from the Fermi level, and states are counted down to −12 eV, or −17 for B 2p. A shell may have gaps between its marks, so its centre is a mean and needn't be a level. Weight in a distant band can pull a mark far out, and the centre too.", "Densities of states are of both spins, and are converged to about 5%, except beside narrow peaks and in dips. Those at the Fermi level are averaged over about 0.1 eV, so beside a steep edge they take in its tail.", "The rest of the states lies in shells that aren't named, such as most elements' outer s, or in no orbital, as between the atoms. Most metals' empty p shells aren't projected on, so their neighbours' counts and shares take in part of that weight.", "These states are calculated without spin–orbit coupling, which would split Ir 5d."], "caution": "The crystal's structure or ground state is in some doubt; see the notes after the results.", "structure": {"origin_choice": 2, "cell": {"a": 5.4, "c": 7.123}, "sites": [["Mg", "2a", 0.75, 0.25, 0.75], ["Ir", "8g", 0.25, 0.504, 0.5967], ["B", "8g", 0.25, 0.0737, 0.8967]], "relaxed_in": "r²SCAN", "starting_structure": "a calculated one from the Alexandria database"}, "values": {"filled_shells": {"Ir 5d": {"electrons_per_atom": 7.9, "centre_eV": -4.22, "lower_mark_eV": -7.7, "upper_mark_eV": -1.4}, "B 2p": {"electrons_per_atom": 2.6, "centre_eV": -5.79, "lower_mark_eV": -9.3, "upper_mark_eV": -2.1}}, "states_at_the_fermi_level_per_eV_per_atom": 0.3, "mean_states_per_eV_per_atom_in_ranges_from_the_fermi_level": {"−1.5 to 0 eV": 0.32, "−0.3 to 0 eV": 0.26, "0 to 0.3 eV": 0.31, "0 to 1.5 eV": 0.3}, "shares_at_the_fermi_level_percent": {"Ir 5d": 63, "B 2p": 23, "the rest": 14}, "states_at_the_fermi_level_per_eV_per_atom_of_its_element": {"Ir 5d": 0.43, "B 2p": 0.16}}, "ground_state": {"method": "r²SCAN", "program": "our DFT code", "energy_above_hull_meV_per_atom": 89, "magnetic_order": "none"}, "notes_on_the_results": {"notes": ["Within 1.5 eV of the Fermi level the density of states, per eV and atom and averaged over about 0.1 eV, is highest (0.67) at −1.45 eV. Within 1.5 eV of the Fermi level it is lowest (0.17) at −0.40 eV.", "The remaining notes are on the crystal's structure and ground state.", "Another structure of this formula, one from Alexandria in space group P4_2/n, lies 66 meV per atom below the crystal."]}, "run_times": {"this_property": ["Our DFT code, r²SCAN single point with density of states (18 atoms, 245 k-points, 1,296-point k-mesh for the density of states): 27 s on 16 vCPUs (Intel Xeon)."]}}